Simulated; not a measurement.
{"formula": "Zn7Ga2", "space_group": "P-31m", "property": "electric field gradients and quadrupole couplings", "method": {"name": "r²SCAN", "program": "dft", "known_error": "In our tests on 74 crystals, 83 quadrupole couplings of various elements lay typically 10% from the measured ones, and within 25% four times in five, though small ones can be far off."}, "notes": ["The gradients are for atoms at rest. Vzz is the tensor's principal value of largest size. A coupling is the size of eQVzz/h, for the isotope's tabulated quadrupole moment Q (Stone, IAEA, INDC(NDS)-0833, 2021). A site's number counts its element's sites in the structure's order."], "caution": "Some of these results are doubtful; see the notes after them.", "values": {"sites": {"Zn1": {"Vzz_1e21_V_per_m2": -2.43, "asymmetry": 0.0, "isotope": "67Zn", "quadrupole_coupling_size_MHz": 7.17, "highest_NQR_line_MHz": 2.15}, "Zn2": {"Vzz_1e21_V_per_m2": -2.22, "asymmetry": 0.15, "isotope": "67Zn", "quadrupole_coupling_size_MHz": 6.55, "highest_NQR_line_MHz": 1.96}, "Ga": {"Vzz_1e21_V_per_m2": -3.84, "asymmetry": 0.0, "Vzz_axis": "along c", "isotope": "69Ga", "quadrupole_coupling_size_MHz": 15.9, "highest_NQR_line_MHz": 7.93}}}, "structure": {"cell": {"a": 4.952, "c": 6.391}, "sites": [["Zn", "1a", 0, 0, 0], ["Zn", "6k", 0.3292, 0, 0.3376], ["Ga", "2c", "1/3", "2/3", 0]], "relaxed_in": "r²SCAN", "starting_structure": "a calculated one from the Alexandria database"}, "ground_state": {"method": "r²SCAN", "program": "dft", "energy_above_hull_meV_per_atom": 57, "magnetic_order": "none"}, "notes_on_the_results": {"notes": ["By Löwdin's projections, Ga's p orbital along the axis of Vzz holds 1.17 electrons, and the two across it 0.88 each on average. These counts move charge from anions to cations, so they compare only between sites with like neighbours, and to about 0.03 electron. In our tests such counts followed large changes of a gradient, but not always those of about 10%.", "At Zn1 and Zn2, a coarser mesh of k-points may change the gradient by up to a quarter, or by 0.04 × 10²¹ V/m² where it is small."]}, "run_times": {"this_property": ["r²SCAN single point with electric field gradients, 2 runs (9 atoms): 8 s (1,690 k-points) and 13 s (3,000 k-points) on 16 vCPUs (AMD EPYC).", "r²SCAN single point (9 atoms, 800 k-points): 24 s on 4 vCPUs (AMD EPYC).", "Together these used 7.2 vCPU-minutes."]}}